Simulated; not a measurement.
{"formula": "SrAu3Si2", "space_group": "C2/m", "property": "Bader charges", "method": {"name": "r²SCAN, with Bader's analysis of the density", "program": "our DFT code", "known_error": "In our tests on over 100 crystals, our DFT code's and VASP's mean charges of an element differed by 0.01 e in the median, and by about 0.3 e at most, in perchlorates, where our DFT code's match a calculation with all the electrons."}, "notes": ["Sites are numbered by element in the order of the structure's list, and are given only where an element's atoms differ by 0.05 e or more.", "A Bader charge is not an oxidation state: in a salt it's usually smaller, and in an alloy it also counts how the atoms share the space.", "Our own script averages the atoms' charges, and gives any maximum of the density on a bond between two like atoms of a non-metal or metalloid to those atoms.", "Electrons between the atoms, as in an electride, count as an atom's unless the density has a maximum there.", "The values leave out spin–orbit coupling."], "structure": {"cell": {"a": 16.042, "b": 4.295, "c": 7.659, "beta": 113.45}, "sites": [["Sr", "4i", 0.1562, 0, 0.0733], ["Au", "4i", 0.0361, 0, 0.3453], ["Au", "4i", 0.3188, 0, 0.6036], ["Au", "4i", 0.3851, 0, 0.2782], ["Si", "4i", 0.1778, 0, 0.6506], ["Si", "4i", 0.4864, 0, 0.8358]], "relaxed_in": "r²SCAN", "starting_structure": "a calculated one from the Alexandria database"}, "values": {"mean_charges_e": {"Sr": 1.43, "Au": -0.77, "Si": 0.44}, "charges_of_unlike_sites_e": {"Au1": -0.7, "Au2": -0.73, "Au3": -0.88, "Si1": 0.57, "Si2": 0.32}, "mean_basin_volumes_Å3": {"Sr": 18.2, "Au": 23.6, "Si": 15.9}}, "ground_state": {"method": "r²SCAN", "program": "our DFT code", "energy_above_hull_meV_per_atom": 78, "magnetic_order": "none"}, "run_times": {"this_property": ["Our DFT code, r²SCAN single point with Bader charges (12 atoms, 384 k-points): 16 s on 16 vCPUs (AMD EPYC)."]}}